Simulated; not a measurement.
{"formula": "CsReCl6", "space_group": "R-3", "property": "orbital make-up of the electronic states", "method": {"name": "r²SCAN+rVV10, with Löwdin's projections of the states", "program": "our DFT code", "known_error": "In our tests on 61 crystals, our DFT code and VASP agreed within 0.05 eV on a centre and 1 point on a share nine times in ten, but another choice of orbitals often changes a share by 10 to 60% of itself, and typically moves a centre by 0.1 eV, or by 0.3 for an early metal's d and 0.7 for a metal's p."}, "notes": ["Our DFT code projects the states on free atoms' orbitals, made orthogonal by Löwdin's method, and our own script averages over energy, so counts and shares are approximate.", "A shell's centre is the mean energy of the middle 80% of its filled states, over all its element's atoms, and its marks are the means around their 10% and 90% points. Its count includes its share of the bonds, so a formally empty shell has one too.", "Energies are from the Fermi level, and states are counted down to −12 eV, or −17 for Cs 5p and Cl 3p. A shell may have gaps between its marks, so its centre is a mean and needn't be a level. Weight in a distant band can pull a mark far out, and the centre too.", "Densities of states are of both spins, and are converged to about 5%, except beside narrow peaks and in dips. Those at the Fermi level are averaged over about 0.1 eV, so beside a steep edge they take in its tail.", "The empty d shell of Cs isn't projected on, though those of Ca, Sr and Ba are. So the other atoms' figures take in part of that weight, and can read up to about a fifth higher than they would beside one of those three.", "The rest of the states lies in shells that aren't named, such as most elements' outer s, or in no orbital, as between the atoms. Most metals' empty p shells aren't projected on, so their neighbours' counts and shares take in part of that weight.", "These states are calculated without spin–orbit coupling, which would split Cs 5p and Re 5d.", "The remaining notes are on the crystal's structure and ground state.", "Without a U, r²SCAN+rVV10 can turn an insulating oxide or halide with moments into a metal.", "The magnetic orders were compared without spin–orbit coupling, which is strong on Re, and can change which is lowest.", "r²SCAN+rVV10 can give a metal moments that are too large, or that the real one lacks, and can choose the wrong order."], "caution": "The crystal's structure or ground state is in some doubt; see the notes after the results.", "values": {"filled_shells": {"Cs 5p": {"electrons_per_atom": 6.0, "centre_eV": -7.03, "lower_mark_eV": -7.1, "upper_mark_eV": -6.3}, "Re 5d": {"electrons_per_atom": 4.8, "centre_eV": -3.84, "lower_mark_eV": -5.2, "upper_mark_eV": -0.2}, "Cl 3p": {"electrons_per_atom": 5.4, "centre_eV": -2.79, "lower_mark_eV": -5.0, "upper_mark_eV": -1.3}}, "states_at_the_fermi_level_per_eV_per_atom": 0.48, "mean_states_per_eV_per_atom_in_ranges_from_the_fermi_level": {"−1.5 to 0 eV": 0.56, "−0.3 to 0 eV": 0.64, "0 to 0.3 eV": 0.42, "0 to 1.5 eV": 0.26}, "shares_at_the_fermi_level_percent": {"Re 5d": 49, "Cl 3p": 49, "the rest": 2}, "states_at_the_fermi_level_per_eV_per_atom_of_its_element": {"Re 5d": 1.89, "Cl 3p": 0.31}}, "structure": {"cell": {"a": 9.246, "c": 8.751}, "sites": [["Cs", "3a", 0, 0, 0], ["Re", "3b", 0, 0, 0.5], ["Cl", "18f", 0.046, 0.2235, 0.6531]], "relaxed_in": "r²SCAN+rVV10", "starting_structure": "a calculated one, made by putting other elements into a structure from the Materials Project or the Crystallography Open Database and relaxing it with the learned potential PET-OMat"}, "ground_state": {"method": "r²SCAN+rVV10", "program": "our DFT code", "energy_above_hull_meV_per_atom": 6, "magnetic_order": "ferromagnetic"}, "notes_on_the_results": {"notes": ["Within 1.5 eV of the Fermi level the density of states, per eV and atom and averaged over about 0.1 eV, is highest (2.18) at −1.40 eV. It stays above half of that from −2.53 to −1.23 eV, which reaches beyond those 1.5 eV. Unaveraged, it is under 0.002, as in a gap or a very light band, from about +0.28 to +1.13 eV.", "The remaining notes are on the crystal's structure and ground state.", "The Re ions lie on a symmetry axis and, by a rough count from the net moment, may have their d level partly filled. Uniform strains that split it led to no clearly lower state, but no run started from a Jahn–Teller distortion that alternates from ion to ion. So r²SCAN+rVV10 could have missed a gap that needs such a distortion, or an order of the orbitals or charges.", "Spin–orbit coupling takes the ground state's density of states at the Fermi level from 0.48 to 0.35 per eV per atom."]}, "run_times": {"this_property": ["Our DFT code, r²SCAN+rVV10 single point with density of states (8 atoms, 6×6×6 k-mesh, 11×11×11 k-mesh for the density of states, spin-polarised): 37 s on 16 vCPUs (Intel Xeon)."]}}